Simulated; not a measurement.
{"material": "amorphous SiO₂/largely crystalline HfO₂ with an oxide layer of 50% Nd and 50% Sc", "family": "dipole layers between amorphous silica and largely crystalline hafnia", "design": {"dopant": "Sc", "codopant": "Nd", "share": 50}, "added_cations_1e14_per_cm2": {"Nd": 3.63, "Sc": 3.63}, "method": "Learned potentials made this structure. NEP89 quenched the two films, and PET-MAD relaxed them, and then, with every mass set to 25 u, melted the middle of the stack at 5000 K, held it at 3200 K for 4.5 ps, cooled it to 1400 K in 9 ps and then to 100 K, and relaxed it. r²SCAN in our DFT code at 500 eV (PAW, Γ point, dipole correction) then relaxed it for up to 12 steps, towards 0.12 eV/Å. Atoms tagged 0 stayed where the potentials put them, and those tagged 2 moved as one body. The undoped stacks' and crystalline oxides' values were calculated beforehand in our DFT code, with the same PAW files. A threshold shift is the vacuum step of a blank, which is the same stack with a layer of HfO₂, less this stack's. The learned potential is poor for open 4f shells, so it melted La in place of Nd, and only the DFT relaxation tells the two apart. There Nd is trivalent, with its 4f electrons held in the core, so their levels are left out of the gap.", "check_against_measurements": "This method missed its check: for six elements, differences between mean shifts were 0.32 V off, where 0.25 was allowed and predicting no change gives 0.44. That supports a large change's direction, and not its size. The other quantities are unchecked. No measured shift was compared for Nd. Measured with Sc alone, in other stacks: −0.05 V for a whole film of its oxide, with fixed charge taken out (Adachi et al., ECS Transactions 11(4), 157, 2007).", "limits": "There is no silicon channel, gate metal or fixed charge, and the layer was put at the interface by hand. The potentials have no explicit long-range electrostatics. PET-MAD's energies favour large dipoles more than r²SCAN's do, so it probably exaggerates differences between layers. The slab's free faces can set its gap. The melt's height is fixed by an assumed volume for each oxide, which the added thickness mostly repeats.", "note": "This is one small glass. Its step scatters from glass to glass by 0.6 to 1.2 V, depending on the layer, so only the mean of many is a prediction. A state's shares are as our DFT code divides it among the atoms, and another division would give other shares.", "caution": "Some of these results are doubtful; see the notes after them.", "zero_of_the_shifts": "The blank only adds HfO₂ to HfO₂, which should shift nothing, yet its vacuum step lies 0.26 ± 0.05 V from that of the stack with no layer, for an unknown cause. So the zero of these shifts is unsure by about that much, and those from the blank were mostly more negative than the measured ones.", "threshold_shift_of_all_cells_V": {"mean": -0.433, "standard_error": 0.063, "cells": 128, "mean_from_the_stack_with_no_layer": -0.168}, "r2SCAN": {"vacuum_step_hafnia_less_silica_eV": -1.063, "slab_gap_eV": 3.774, "highest_filled_state_shares": {"O": 0.95, "Si": 0.0, "Hf": 0.05, "Nd": 0.0, "Sc": 0.0}, "lowest_empty_state_shares": {"O": 0.46, "Si": 0.0, "Hf": 0.54, "Nd": 0.0, "Sc": 0.0}, "threshold_shift_V": -0.612, "largest_force_left_eV_per_angstrom": 0.119, "dopants": {"Nd": {"effective_coordination_number": 5.16, "oxygen_bond_angstrom": 2.396, "share_of_its_oxygens_on_Si": 0.5, "share_of_its_oxygens_on_Hf": 0.56}, "Sc": {"effective_coordination_number": 4.73, "oxygen_bond_angstrom": 2.076, "share_of_its_oxygens_on_Si": 0.53, "share_of_its_oxygens_on_Hf": 0.53}}, "Si_O_Si_bridges": 40, "oxygens_on_one_Si": 16, "O_O_bonds": 0}, "structure_from_the_learned_potentials": {"cell_angstrom": [10.5, 10.5, 29.0], "elements": "O O O Si O O O Si Si Si O O O O Si O O O O O O O O O O Si Si O O O Si Si O Si O O Si O O O Si Si Si O Si O O Si O O O O O O O O Si O Si O O Si Si O Si O Si Si O Si O O O Hf O O Hf O O Hf O O O Hf O O Hf Hf Hf O O Hf Hf O O O Hf Hf O O O O O O O Hf O Hf Hf Hf O O O O O O O Hf O O Hf O O Hf O Hf O O O Hf Hf O Hf O O O O O O O O Hf Hf O O O Nd Sc Nd Sc Nd Sc O O O O O O Nd Sc O O O O", "tags": "10011101101011011000001010011010111000100000101001110010001011000011011122122111111212222111221121222212211112121222111122112111111121211222212111111111111111111111", "positions_angstrom": [[8.712, 7.208, 11.128], [8.244, 7.063, 5.111], [1.873, 1.411, 6.93], [3.44, 4.193, 12.041], [0.402, 6.514, 12.437], [2.128, 6.243, 10.14], [1.326, 9.439, 7.199], [6.391, 7.184, 12.901], [9.661, 2.588, 9.519], [7.905, 9.722, 8.406], [6.417, 1.106, 11.614], [9.821, 8.393, 6.389], [6.087, 7.036, 11.28], [3.731, 4.029, 10.453], [4.308, 3.884, 6.32], [1.863, 0.51, 11.621], [6.015, 2.974, 9.737], [9.495, 9.501, 8.736], [7.973, 9.884, 5.196], [5.726, 4.216, 5.596], [7.394, 2.097, 5.463], [3.8, 10.243, 7.424], [9.271, 0.858, 14.957], [7.485, 3.846, 7.513], [7.441, 6.085, 9.162], [7.238, 3.66, 5.9], [0.405, 1.994, 6.68], [0.382, 2.528, 10.579], [4.691, 3.908, 12.963], [1.698, 5.361, 7.666], [4.896, 0.844, 19.126], [2.68, 9.256, 8.047], [1.026, 10.087, 14.54], [2.76, 9.686, 11.277], [8.36, 1.771, 9.986], [7.784, 0.582, 7.526], [1.443, 4.853, 6.136], [3.001, 4.612, 5.625], [2.224, 3.124, 12.327], [8.394, 4.509, 5.121], [8.338, 4.94, 8.371], [3.43, 1.327, 7.32], [1.965, 6.646, 8.605], [0.536, 7.417, 8.662], [7.368, 7.35, 10.245], [4.382, 4.26, 7.923], [9.282, 4.194, 9.471], [0.031, 8.687, 7.792], [7.431, 8.528, 7.368], [2.613, 9.57, 9.656], [4.124, 9.83, 12.087], [5.07, 2.425, 19.74], [0.649, 3.451, 6.043], [0.347, 5.81, 5.332], [7.193, 8.955, 9.715], [4.195, 2.248, 6.232], [9.213, 5.822, 5.648], [9.158, 5.789, 7.274], [7.043, 2.334, 10.843], [9.852, 1.128, 5.799], [2.861, 5.706, 12.436], [1.227, 1.964, 11.841], [8.248, 0.815, 5.972], [3.086, 7.684, 7.987], [8.273, 8.459, 5.953], [10.147, 2.132, 8.075], [1.797, 6.688, 11.654], [4.515, 3.3, 9.251], [3.798, 1.894, 8.792], [10.303, 0.347, 13.745], [2.153, 8.271, 11.914], [5.215, 7.051, 14.039], [9.249, 1.055, 21.613], [5.325, 9.891, 22.314], [4.796, 6.18, 19.953], [4.051, 2.749, 23.511], [5.524, 6.212, 22.001], [1.252, 8.074, 16.624], [9.6, 7.919, 21.143], [3.896, 4.428, 19.315], [8.029, 2.515, 19.494], [7.243, 6.959, 20.884], [0.369, 5.29, 16.97], [2.944, 7.774, 23.258], [1.113, 2.938, 15.523], [1.157, 4.425, 21.818], [5.418, 2.678, 21.971], [7.878, 1.012, 23.149], [0.487, 6.421, 21.801], [2.451, 3.198, 18.395], [8.222, 4.708, 18.095], [8.84, 0.716, 19.162], [2.704, 4.428, 23.121], [3.505, 9.729, 23.706], [9.122, 3.997, 21.327], [9.314, 7.423, 17.895], [0.086, 2.623, 22.078], [1.473, 1.405, 18.672], [6.124, 8.16, 22.803], [6.973, 5.999, 23.498], [3.911, 4.332, 21.476], [6.439, 4.397, 21.594], [4.01, 8.792, 15.922], [8.838, 9.533, 23.112], [1.25, 8.369, 22.348], [5.799, 7.816, 16.093], [9.585, 7.581, 14.987], [2.283, 4.191, 16.538], [9.662, 4.023, 19.341], [8.1, 7.633, 22.673], [6.071, 0.992, 17.949], [9.247, 2.682, 23.631], [7.944, 9.616, 19.878], [1.574, 2.758, 23.683], [1.675, 6.183, 23.562], [1.228, 0.766, 22.143], [2.258, 8.07, 19.328], [7.778, 7.83, 19.163], [0.187, 5.795, 19.805], [5.219, 4.353, 17.851], [10.336, 9.862, 21.55], [3.978, 7.802, 21.6], [5.936, 7.903, 18.211], [6.786, 3.188, 18.083], [6.262, 0.069, 23.889], [4.175, 8.021, 19.509], [9.628, 9.844, 12.726], [0.19, 10.432, 19.612], [8.82, 0.027, 17.357], [8.977, 6.095, 16.164], [9.707, 2.692, 15.882], [3.261, 5.568, 15.465], [8.011, 4.325, 22.996], [10.1, 2.514, 17.853], [6.542, 0.95, 21.584], [2.739, 5.693, 18.192], [3.789, 2.922, 15.898], [6.772, 2.764, 23.479], [9.403, 6.058, 23.009], [3.928, 0.952, 21.635], [4.13, 6.04, 23.52], [1.049, 6.858, 18.21], [2.804, 1.148, 23.282], [0.436, 2.526, 20.085], [7.152, 9.072, 15.864], [5.582, 0.656, 14.736], [3.249, 0.726, 15.723], [9.102, 8.001, 12.963], [2.558, 7.561, 14.659], [10.379, 9.49, 16.299], [5.395, 4.396, 14.986], [7.107, 0.523, 16.075], [5.038, 9.884, 19.968], [9.174, 4.408, 14.97], [3.423, 0.68, 18.433], [7.485, 2.612, 16.313], [7.596, 3.464, 11.839], [6.951, 6.138, 16.103], [9.178, 4.78, 12.459], [5.843, 10.345, 12.896], [7.051, 8.684, 13.032], [7.609, 6.187, 13.34], [0.151, 1.796, 13.053], [1.156, 0.46, 17.003]]}, "structure_after_r2SCAN": {"cell_angstrom": [10.5, 10.5, 29.0], "elements": "O O O Si O O O Si Si Si O O O O Si O O O O O O O O O O Si Si O O O Si Si O Si O O Si O O O Si Si Si O Si O O Si O O O O O O O O Si O Si O O Si Si O Si O Si Si O Si O O O Hf O O Hf O O Hf O O O Hf O O Hf Hf Hf O O Hf Hf O O O Hf Hf O O O O O O O Hf O Hf Hf Hf O O O O O O O Hf O O Hf O O Hf O Hf O O O Hf Hf O Hf O O O O O O O O Hf Hf O O O Nd Sc Nd Sc Nd Sc O O O O O O Nd Sc O O O O", "tags": "10011101101011011000001010011010111000100000101001110010001011000011011122122111111212222111221121222212211112121222111122112111111121211222212111111111111111111111", "positions_angstrom": [[8.589, 7.084, 11.1], [8.244, 7.063, 5.111], [1.873, 1.411, 6.93], [3.45, 4.239, 11.987], [0.328, 6.508, 12.292], [2.133, 6.229, 10.12], [1.326, 9.439, 7.199], [6.324, 7.144, 12.721], [9.634, 2.57, 9.517], [7.905, 9.722, 8.406], [6.315, 0.949, 11.389], [9.821, 8.393, 6.389], [5.948, 7.06, 11.116], [3.67, 4.058, 10.389], [4.308, 3.884, 6.32], [1.833, 0.546, 11.57], [6.012, 3.02, 9.77], [9.495, 9.501, 8.736], [7.973, 9.884, 5.196], [5.726, 4.216, 5.596], [7.394, 2.097, 5.463], [3.8, 10.243, 7.424], [9.398, 0.796, 14.908], [7.485, 3.846, 7.513], [7.39, 6.075, 9.094], [7.238, 3.66, 5.9], [0.405, 1.994, 6.68], [0.341, 2.56, 10.594], [4.758, 3.99, 12.812], [1.698, 5.361, 7.666], [5.107, 1.03, 18.795], [2.68, 9.256, 8.047], [1.087, 9.986, 14.298], [2.726, 9.702, 11.289], [8.334, 1.718, 9.905], [7.784, 0.582, 7.526], [1.443, 4.853, 6.136], [3.001, 4.612, 5.625], [2.26, 3.144, 12.303], [8.394, 4.509, 5.121], [8.338, 4.94, 8.371], [3.43, 1.327, 7.32], [1.965, 6.646, 8.605], [0.536, 7.417, 8.662], [7.285, 7.336, 10.165], [4.382, 4.26, 7.923], [9.238, 4.185, 9.497], [0.031, 8.687, 7.792], [7.431, 8.528, 7.368], [2.645, 9.574, 9.665], [4.024, 9.811, 12.232], [5.289, 2.607, 19.393], [0.649, 3.451, 6.043], [0.347, 5.81, 5.332], [7.186, 8.952, 9.698], [4.195, 2.248, 6.232], [9.213, 5.822, 5.648], [9.158, 5.789, 7.274], [7.026, 2.241, 10.81], [9.852, 1.128, 5.799], [2.837, 5.74, 12.403], [1.233, 2.016, 11.828], [8.248, 0.815, 5.972], [3.086, 7.684, 7.987], [8.273, 8.459, 5.953], [10.147, 2.132, 8.075], [1.753, 6.683, 11.61], [4.513, 3.305, 9.25], [3.798, 1.894, 8.792], [10.359, 0.313, 13.628], [2.094, 8.274, 11.877], [5.184, 7.203, 13.894], [9.495, 1.278, 21.266], [5.571, 10.115, 21.967], [5.01, 6.382, 19.581], [4.297, 2.972, 23.164], [5.77, 6.436, 21.654], [1.4, 7.959, 16.233], [9.862, 8.112, 20.771], [4.148, 4.588, 18.99], [8.234, 2.742, 19.173], [7.463, 7.247, 20.507], [0.466, 5.173, 16.93], [3.191, 7.998, 22.911], [1.359, 2.883, 15.371], [1.403, 4.648, 21.471], [5.664, 2.902, 21.624], [8.125, 1.236, 22.802], [0.733, 6.645, 21.454], [2.692, 3.296, 18.156], [8.42, 4.834, 17.699], [9.082, 0.952, 18.919], [2.951, 4.651, 22.774], [3.752, 9.953, 23.359], [9.369, 4.213, 20.97], [9.59, 7.584, 17.592], [0.332, 2.846, 21.731], [1.653, 1.505, 18.296], [6.37, 8.384, 22.456], [7.219, 6.223, 23.151], [4.157, 4.556, 21.128], [6.685, 4.621, 21.247], [4.195, 8.935, 15.793], [9.085, 9.757, 22.764], [1.496, 8.593, 22.001], [6.003, 7.978, 15.914], [9.579, 7.636, 14.751], [2.535, 4.21, 16.28], [9.922, 4.203, 18.929], [8.346, 7.857, 22.326], [6.304, 1.158, 17.656], [9.493, 2.905, 23.284], [8.306, 9.903, 19.898], [1.82, 2.981, 23.336], [1.921, 6.407, 23.215], [1.475, 0.99, 21.796], [2.507, 8.168, 18.967], [8.137, 8.249, 18.894], [0.394, 5.967, 19.515], [5.452, 4.531, 17.5], [10.582, 10.086, 21.202], [4.224, 8.025, 21.252], [6.266, 8.199, 17.962], [6.991, 3.325, 17.742], [6.508, 0.292, 23.542], [4.427, 8.225, 19.18], [9.591, 9.959, 12.534], [0.451, 10.614, 19.295], [8.847, -0.202, 17.329], [9.109, 6.119, 15.991], [9.913, 2.766, 15.514], [3.405, 5.647, 15.218], [8.257, 4.549, 22.649], [10.21, 2.417, 17.491], [6.788, 1.174, 21.237], [2.955, 5.756, 17.857], [4.032, 3.0, 15.691], [7.018, 2.988, 23.132], [9.649, 6.282, 22.662], [4.174, 1.176, 21.288], [4.376, 6.264, 23.173], [1.304, 6.9, 17.917], [3.05, 1.372, 22.935], [0.611, 2.696, 19.699], [7.292, 9.214, 15.446], [5.704, 0.728, 14.553], [3.465, 0.801, 15.505], [9.174, 8.097, 12.814], [2.828, 7.702, 14.42], [10.494, 9.412, 16.144], [5.525, 4.626, 14.77], [7.297, 0.628, 15.846], [5.278, 10.104, 19.655], [9.415, 4.538, 14.66], [3.664, 0.828, 18.053], [7.713, 2.718, 15.99], [7.677, 3.201, 11.902], [7.11, 6.283, 15.846], [9.015, 4.887, 12.249], [5.886, 10.279, 12.811], [7.115, 8.578, 12.829], [7.255, 5.897, 13.168], [0.197, 1.837, 13.083], [1.372, 0.356, 16.75]]}, "notes_on_the_results": {"known_limit": "Where our DFT code holds a lanthanide's 4f shell in the core, it uses pslibrary's PAW files with an added f projector. That projector was set by agreement with VASP, so a repeat in VASP isn't wholly independent. "}, "run_times": ["melt and quench of 2 cells with the learned potential PET-MAD, 64 runs (164 atoms): 2,202 to 6,378 s each on 4 vCPUs (AMD EPYC, Intel Xeon).", "r²SCAN relaxation in our DFT code, 128 runs (164 atoms): 132 to 704 s each on 16 vCPUs (AMD EPYC, Intel Xeon).", "HSE06 single point in our DFT code, 4 runs (164 atoms): 435 to 778 s each on 16 vCPUs (AMD EPYC)."]}